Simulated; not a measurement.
{"formula": "VFe3As4", "space_group": "Pm", "property": "magnetic ground state among collinear orders", "method": {"name": "r²SCAN", "program": "dft", "known_error": "On metals of V to Ni other than oxides and halides in our tests, it told rightly whether a magnet has a net moment or is an antiferromagnet in 82 of 96, made strong magnets' net moments 14% too large on average, and gave moments to 13 of 22 that have no magnetic order. Its competing phases and elements may have used any of our builds. Put on one zero, their energies agreed within 0.13 meV per atom in nine of ten, but about one magnetic run in fifty ended in another state."}, "notes": ["The moments are spins alone, and a site's is that within a sphere whose radius is about 0.4 of its atom's shortest bond.", "A label such as Fe1 counts that element's sites, in the structure's order.", "Moments that are too large can reverse the polarisation's sign, as they do in iron.", "r²SCAN puts the magnetic metals Cr, Fe and Co too low in energy beside many of their compounds, so one that has been made can seem unstable, most of all where that element is among its competing phases.", "In our tests r²SCAN made most magnetic metals' net moments too large, a few by over half. A weak moment can be several times too large, and even a large one may not be real."], "caution": "Some of these results are doubtful; see the notes after them.", "structure": {"cell": {"a": 5.543, "b": 3.396, "c": 6.239, "beta": 89.92}, "sites": [["V", "1a", 0, 0, 0], ["Fe", "1a", 0.4919, 0, 0.073], ["Fe", "1b", 0.4935, 0.5, 0.498], ["Fe", "1b", 0.9958, 0.5, 0.5918], ["As", "1a", 0.2089, 0, 0.3711], ["As", "1a", 0.7046, 0, 0.7109], ["As", "1b", 0.2959, 0.5, 0.8592], ["As", "1b", 0.7804, 0.5, 0.2164]], "relaxed_in": "r²SCAN", "starting_structure": "a calculated one from the Open Quantum Materials Database"}, "values": {"magnetic_order": "ferrimagnetic", "kind_of_order_is_decided_in_this_method": false, "net_moment_μB_per_formula_unit": 3.06, "magnetisation_T": 0.3, "site_moments_μB": {"V": 1.01, "Fe1": 2.27, "Fe2": -2.22, "Fe3": 2.19, "As1": -0.03, "As2": -0.05, "As3": -0.05, "As4": -0.08}, "spin_polarisation_at_fermi_level_percent": -58, "list_of_orders": [{"order": "the ground state's order (spins opposed in none of the Fe1–V pairs at 2.77 Å, all of the Fe2–Fe3 pairs at 2.82 Å and none of the Fe3–V pairs at 3.06 Å)", "energy_meV_per_magnetic_atom": -77}, {"order": "spins opposed in none of the Fe1–V pairs at 2.77 Å, all of the Fe2–Fe3 pairs at 2.82 Å and all of the Fe3–V pairs at 3.06 Å", "energy_meV_per_magnetic_atom": -23}, {"order": "parallel spins", "energy_meV_per_magnetic_atom": 0}, {"order": "spins opposed in all of the Fe1–V pairs at 2.77 Å, none of the Fe2–Fe3 pairs at 2.82 Å and half of the Fe3–V pairs at 3.06 Å (1.3 μB on V)", "energy_meV_per_magnetic_atom": 50}]}, "ground_state": {"method": "r²SCAN", "program": "dft", "energy_above_hull_meV_per_atom": 29}, "notes_on_the_results": {"notes": ["By their coarse meshes of k-points, the list's energies can be several meV off.", "The polarisation is averaged over about 0.1 eV, and is negative since it favours the minority spin.", "The magnetic order is undecided, since the lowest states are too close to rank with confidence. One of them has opposed spins and no net moment, and the values are for another. Spins are parallel out to 2.77 Å, and opposed in all of the Fe2–Fe3 pairs at 2.82 Å and in all at 2.85 Å.", "This is the lowest state found from 50 collinear starts. The list's distances and energies, per V or Fe atom, are from rougher runs with fewer k-points, on one structure close to the final one. With the two compared states relaxed and with the full k-points, this state lies 42 meV per V or Fe atom below parallel spins. The list leaves out further states, from +6.3 up."]}}